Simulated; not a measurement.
{"formula": "La2PH2I", "space_group": "P-3m1", "property": "effective masses", "method": {"name": "r²SCAN without spin–orbit coupling or phonons, as the bare bands' conductivity masses, averaged over each edge's carriers at 300 K", "program": "The DFT code and BoltzTraP2 26.3.1", "known_error": "In our tests against HSE06 with spin–orbit coupling, r²SCAN's mean masses were 8% off for the electrons of 12 semiconductors and 13% off for the holes of nine, which were mostly too light."}, "notes": ["A carrier's mass is the harmonic mean over directions.", "The distance to the next band is the least at one k-point, among the states within 0.1 eV of the edge.", "Values are capped at 50 mₑ. A heavier mass is only rough, and the interpolation's noise can make it far too light.", "The remaining notes are on the crystal's structure and ground state.", "The gap in r²SCAN is typically 20 to 30% too narrow, by our tests."], "values": {"electron_mass_mₑ": 0.53, "electron_masses_by_direction_mₑ": {"in the ab plane": 0.74, "along c": 0.34}, "electron_density_of_states_mass_mₑ": 2.3, "effective_density_of_conduction_states_at_300_K_per_cm3": 8.5e+19, "conduction_bottom_at": "M", "distance_to_the_next_conduction_band_eV": 1.03, "hole_mass_mₑ": 0.47, "hole_masses_by_direction_mₑ": {"in the ab plane": 0.32, "along c": "over 50"}, "hole_density_of_states_mass_mₑ": 1.2, "effective_density_of_valence_states_at_300_K_per_cm3": 3.3e+19, "valence_top_at": "Γ", "distance_to_the_next_valence_band_eV": 0.61}, "structure": {"cell": {"a": 4.159, "c": 8.663}, "sites": [["La", "2d", "1/3", "2/3", 0.2056], ["P", "1a", 0, 0, 0], ["H", "2d", "1/3", "2/3", 0.7621], ["I", "1b", 0, 0, 0.5]], "relaxed_in": "r²SCAN", "starting_structure": "a calculated one from the Alexandria database"}, "ground_state": {"method": "r²SCAN", "program": "dft", "energy_above_hull_meV_per_atom": 2, "magnetic_order": "none"}, "notes_on_the_results": {"notes": ["Holes, whose edge lies at Γ: 0.32 mₑ in the ab plane and 340 along c, with a harmonic mean of 0.47. Their density-of-states mass, with all bands and valleys, is 1.19 mₑ. At the edge's own wavevector, the next band lies 0.74 eV lower. Among the states within 0.1 eV of the edge, that vertical distance falls to about 0.61 eV."]}, "run_times": {"this_property": ["r²SCAN single point with band energies, 5 runs (6 atoms, 72 k-points): from 7 s (bands at 24 k-points) to 15 s (bands at 233 k-points) on 4 vCPUs (Intel Xeon), summing to 50 s.", "r²SCAN single point with band energies, 2 runs (6 atoms, 72 k-points, bands at 320 k-points): 5 to 8 s each on 16 vCPUs (Intel Xeon).", "BoltzTraP2, band interpolation and Boltzmann transport (6 atoms, 2 bands, 524 irreducible k-points): 55 s on 4 vCPUs (AMD EPYC).", "Together these used 10 vCPU-minutes."]}}